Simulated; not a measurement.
{"formula": "La3Sc5O12", "space_group": "Ia-3d", "property": "refractive index and optical absorption", "method": {"name": "r²SCAN by independent particles, moved to HSE06's gap, without excitons, local fields, phonons or spin–orbit coupling", "program": "dft", "known_error": "In our tests on 54 crystals with direct gaps over 1.2 eV, it missed the refractive index measured below the gap by 3% on average, while Abbe numbers were about a quarter too high, and absorption near the edge was often only half the measured."}, "notes": ["r²SCAN misplaces the f levels of La, so the transitions from or to them are unreliable.", "The remaining notes are on the crystal's structure and ground state.", "The gap in r²SCAN is typically 20 to 30% too narrow, by our tests."], "structure": {"cell": {"a": 13.16}, "sites": [["La", "24c", 0.125, 0, 0.25], ["Sc", "16a", 0, 0, 0], ["Sc", "24d", 0.375, 0, 0.25], ["O", "96h", 0.0269, 0.0541, 0.6503]], "relaxed_in": "r²SCAN", "starting_structure": "a calculated one from the Alexandria database"}, "values": {"refractive_index_at_long_wavelengths": 1.96, "electronic_permittivity": 3.85, "refractive_index_at_589_nm": 2.0, "abbe_number": 40, "onset_of_direct_absorption_at_1_per_μm_eV": 6.08, "onset_above_band_gap_eV": 0.87, "onset_of_direct_absorption_at_10_per_μm_eV": 6.36, "direct_absorption_at_589_nm_per_μm": 0, "efficiency_of_an_ideal_solar_cell_0.5_μm_thick_by_direct_absorption_percent": 0.0}, "ground_state": {"method": "r²SCAN", "program": "dft", "energy_above_hull_meV_per_atom": 81, "magnetic_order": "none"}, "notes_on_the_results": {"notes": ["Every transition is moved up by 1.05 eV, which makes the least direct gap 5.22 eV, as in HSE06. That is also its band gap.", "The transition across r²SCAN's least direct gap, at Γ, is forbidden or nearly so: its Kane energy 2|p|²/m is under 0.01 eV. The first transition at that point whose mean Kane energy is 1 eV or more lies 1.13 eV higher.", "Direct absorption that is under 1 per μm, but can still matter in a thick piece, begins at the least direct gap of 5.22 eV.", "Up to 12 eV, the mean ε₂, smoothed by 0.1 eV, has peaks of 6.1 at 7.7 eV and 6.2 at 10.0 eV.", "The onsets share the error of HSE06's gap. In our tests on crystals other than halides to which it gave 4 to 6 eV, HSE06 missed 14 measured band gaps by 0.4 eV on average, nearly always too narrow, and 28 edges of absorption by as much, either way."]}, "run_times": {"this_property": ["HSE06 single point (80 atoms, 2×2×2 k-mesh): 50 s on 32 vCPUs (AMD EPYC).", "r²SCAN single point with independent-particle optics (80 atoms, 3×3×3 k-mesh, 805 bands, k·p interpolation between the k-points): 2.4 min on 16 vCPUs (AMD EPYC).", "r²SCAN single point with independent-particle optics (80 atoms, 3×3×3 k-mesh, 1 k-point for the optics, 381 empty bands): 64 s on 16 vCPUs (AMD EPYC).", "Together these used 81 vCPU-minutes."]}}